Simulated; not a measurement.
{"formula": "TaCrGa", "space_group": "Imma", "property": "electric field gradients and quadrupole couplings", "method": {"name": "r²SCAN", "program": "dft", "known_error": "In our tests on 74 crystals, none a known magnet or with a U, 83 quadrupole couplings lay typically 10% from the measured ones, but small ones can be far off, and in four salts with nearly degenerate d orbitals Fe's Mössbauer splittings were mostly 1.6 to 3 times too large."}, "notes": ["The gradients are for atoms at rest. Vzz is the tensor's principal value of largest size. A coupling is the size of eQVzz/h, for the isotope's tabulated quadrupole moment Q (Stone, IAEA, INDC(NDS)-0833, 2021).", "Spin–orbit coupling is left out, which can move the gradients at and beside Ta. In our tests it moved some heavy elements' by next to nothing, and Bi's in Bi₂Se₃ by over half.", "The gradients are those of the magnetic state, whose order, uneven filling of the orbitals or slight distortion can give a site a gradient or an asymmetry that the structure's symmetry forbids. Where it makes a site's atoms differ, the largest is given. An NQR line leaves out the hyperfine field of that order, which would split it.", "The remaining notes are on the crystal's structure and ground state.", "r²SCAN puts the magnetic metals Cr, Fe and Co too low in energy beside many of their compounds, so one that has been made can seem unstable, most of all where that element is among its competing phases.", "r²SCAN can give a metal moments that are too large, or that the real one lacks, and can choose the wrong order."], "caution": "Some of these results are doubtful; see the notes after them.", "values": {"sites": {"Ta": {"Vzz_1e21_V_per_m2": -4.7, "asymmetry": 0.39, "isotope": "181Ta", "quadrupole_coupling_size_MHz": 360, "highest_NQR_line_MHz": 76.0}, "Cr": {"Vzz_1e21_V_per_m2": 1.88, "asymmetry": 0.29, "isotope": "53Cr", "quadrupole_coupling_size_MHz": 6.8, "highest_NQR_line_MHz": 3.45}, "Ga": {"Vzz_1e21_V_per_m2": 6.71, "asymmetry": 0.69, "Vzz_axis": "at 80° to its shortest bond (to Cr)", "isotope": "69Ga", "quadrupole_coupling_size_MHz": 27.7, "highest_NQR_line_MHz": 14.9}}}, "structure": {"cell": {"a": 4.926, "b": 5.096, "c": 7.099}, "sites": [["Ta", "4e", 0, 0.25, 0.629], ["Cr", "4c", 0.25, 0.25, 0.25], ["Ga", "4a", 0, 0, 0]], "relaxed_in": "r²SCAN", "starting_structure": "a calculated one from the Alexandria database"}, "ground_state": {"method": "r²SCAN", "program": "dft", "energy_above_hull_meV_per_atom": 77, "magnetic_order": "antiferromagnetic"}, "notes_on_the_results": {"notes": ["By Löwdin's projections, Ga's p orbital along the axis of Vzz holds 0.76 electrons, and the two across it 0.93 each on average. These counts move charge from anions to cations, so they compare only between sites with like neighbours, and to about 0.03 electron. In our tests an imbalance of under 0.2 electron followed the gradient poorly.", "At Ta and Cr, a coarser mesh of k-points may change the gradient by up to a quarter, or by 0.04 × 10²¹ V/m² where it is small."]}, "run_times": {"this_property": ["r²SCAN single point with electric field gradients, 2 runs (12 atoms, spin-polarised): 27 s (490 k-points) and 42 s (1,080 k-points) on 16 vCPUs (AMD EPYC).", "r²SCAN single point (12 atoms, 490 k-points, spin-polarised): 26 s on 16 vCPUs (AMD EPYC).", "Together these used 25 vCPU-minutes."]}}